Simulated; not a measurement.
{"formula": "LiHfSnS4", "space_group": "Imma", "property": "orbital make-up of the electronic states", "method": {"name": "r²SCAN, with Löwdin's projections of the states", "program": "our DFT code", "known_error": "In our tests on 61 crystals, our DFT code and VASP agreed within 0.05 eV on a centre and 1 point on a share nine times in ten, but another choice of orbitals often changes a share by 10 to 60% of itself, and typically moves a centre by 0.1 eV, or by 0.3 for an early metal's d and 0.7 for a metal's p."}, "notes": ["Our DFT code projects the states on free atoms' orbitals, made orthogonal by Löwdin's method, and our own script averages over energy, so counts and shares are approximate.", "A shell's centre is the mean energy of the middle 80% of its filled states, over all its element's atoms, and its marks are the means around their 10% and 90% points. Its count includes its share of the bonds, so a formally empty shell has one too.", "Energies are from the Fermi level, and states are counted down to −17 eV. A shell may have gaps between its marks, so its centre is a mean and needn't be a level. Weight in a distant band can pull a mark far out, and the centre too.", "Densities of states are of both spins, and are converged to about 5%, except beside narrow peaks and in dips. Those at the Fermi level are averaged over about 0.1 eV, so beside a steep edge they take in its tail.", "The rest of the states lies in shells that aren't named, such as most elements' outer s, or in no orbital, as between the atoms. Most metals' empty p shells aren't projected on, so their neighbours' counts and shares take in part of that weight.", "These states are calculated without spin–orbit coupling, which would split Hf 5d and Sn 5p."], "values": {"filled_shells": {"Hf 5d": {"electrons_per_atom": 2.6, "centre_eV": null, "lower_mark_eV": null, "upper_mark_eV": -1.4}, "Sn 5s": {"electrons_per_atom": 1.5, "centre_eV": -6.75, "lower_mark_eV": -12.7, "upper_mark_eV": -0.3}, "Sn 5p": {"electrons_per_atom": 1.8, "centre_eV": null, "lower_mark_eV": null, "upper_mark_eV": -3.2}, "S 3p": {"electrons_per_atom": 4.7, "centre_eV": -3.54, "lower_mark_eV": -5.6, "upper_mark_eV": -2.1}}, "states_at_the_fermi_level_per_eV_per_atom": 0.25, "mean_states_per_eV_per_atom_in_ranges_from_the_fermi_level": {"−1.5 to 0 eV": 0.095, "−0.3 to 0 eV": 0.23, "0 to 0.3 eV": 0.26, "0 to 1.5 eV": 0.17}, "shares_at_the_fermi_level_percent": {"S 3p": 37, "Sn 5s": 29, "Hf 5d": 28, "Sn 5p": 2, "the rest": 4}, "states_at_the_fermi_level_per_eV_per_atom_of_its_element": {"Hf 5d": 0.49, "Sn 5s": 0.52, "Sn 5p": 0.029, "S 3p": 0.16}}, "structure": {"cell": {"a": 7.448, "b": 7.597, "c": 11.005}, "sites": [["Li", "4e", 0, 0.25, 0.625], ["Hf", "4c", 0.25, 0.25, 0.25], ["Sn", "4a", 0, 0, 0], ["S", "8h", 0, 0.017, 0.2428], ["S", "8i", 0.25, 0.25, 0.4802]], "relaxed_in": "r²SCAN", "starting_structure": "a calculated one from the Alexandria database"}, "ground_state": {"method": "r²SCAN", "program": "our DFT code", "energy_above_hull_meV_per_atom": 37, "magnetic_order": "none"}, "notes_on_the_results": {"notes": ["Part of Hf 5d lies far down, among the s bands, which pull its lower mark down to −12.7 eV, and can pull its centre too, which comes out at −4.82 eV, so neither is given as a value.", "Part of Sn 5p lies far down, among the s bands, which pull its lower mark down to −13.7 eV, and can pull its centre too, which comes out at −6.53 eV, so neither is given as a value.", "Within 1.5 eV of the Fermi level the density of states, per eV and atom and averaged over about 0.1 eV, is highest (0.27) at +0.15 eV. It stays above half of that from −0.53 to +0.47 eV. Unaveraged, it is under 0.002, as in a gap or a very light band, from about −1.67 to −1.12 eV."]}, "run_times": {"this_property": ["Our DFT code, r²SCAN single point with density of states (14 atoms, 7×7×7 k-mesh, 12×12×12 k-mesh for the density of states): 69 s on 16 vCPUs (Intel Xeon)."]}}